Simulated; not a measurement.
{"title": "HF breaking the Si–O back bond of (*O)₂SiF(OH), with H₂O as the proton's relay, on α-quartz SiO₂(0001) with 9.7 geminal silanols per nm²", "sort": "cleavage of a back bond", "process": "chemical etching, by neutral molecules or atoms in a vacuum, with no ions, light or solvent", "equation": "(*O)₂SiF(OH) + HF(g) + H₂O(g) → (*O)SiF₂(OH) + *OH + H₂O(g)", "notation": "A star marks an atom that is bound to the rest of the solid, a dot a dangling bond, and (g) one molecule or atom in the gas.", "surface": "α-quartz SiO₂(0001) with 9.7 geminal silanols per nm². On the reacting Si atom, F took the place of OH.", "molecules": ["HF, hydrogen fluoride", "H₂O, water"], "series": [{"series": "A molecule breaks one of a surface atom's bonds (the etchant: HF; the surface: α-quartz SiO₂(0001) with 9.7 geminal silanols per nm²; the site: 1; the bond: to *O (a back bond); the atom's end groups: F(OH); the atom's bonds to the solid: 2)", "what_changes": "the proton's relay", "here": "H₂O"}, {"series": "A molecule breaks one of a surface atom's bonds (the etchant: HF; the proton's relay: H₂O; the surface: α-quartz SiO₂(0001) with 9.7 geminal silanols per nm²; the site: 1; the bond: to *O (a back bond); the atom's bonds to the solid: 2)", "what_changes": "the atom's end groups", "here": "F(OH)"}, {"series": "A molecule breaks one of a surface atom's bonds (the etchant: HF; the proton's relay: H₂O; the atom's end groups: F(OH); the atom's bonds to the solid: 2; the kind of bond: one to the solid)", "what_changes": "the surface and its site", "here": "α-quartz SiO₂(0001) with 9.7 geminal silanols per nm²; site 1; (*O)₂SiF(OH); bond to *O (a back bond)"}], "method": {"slab": "The slab was cut from the bulk crystal, with five planes of Si. Its lowest layers are held at the bulk's places, and their cut bonds are capped with OH. Its top was annealed with the learned potential PET-MAD-S 1.6, and r²SCAN+rVV10 then chose among several forms. For this record DFT relaxed all but the 56 held atoms of the slab's 146 (Si₃₅H₂₇O₈₃F), in a periodic cell of 12.88 by 12.88 Å at 120° (1.44 nm²) that is 25 Å high.", "dft": "Plane-wave PAW DFT, with a cutoff of 570 eV (around which the plane waves fade out), the Γ point alone, Gaussian smearing of 0.01 eV and a dipole correction. Each gas is one molecule in a box, at the same cutoff. Structures were converged on r²SCAN+rVV10's own forces, to 0.03 eV/Å unless a doubt says otherwise, by our optimiser, in which a learned potential only chooses the next point. Each energy is then a single point with a search for lower electronic states, magnetic ones included. The values in HSE06-D3(BJ), rev-vdW-DF2, RPBE and ωB97M-V are such single points on r²SCAN+rVV10's structures, and not those methods' own minima or saddles. RPBE has no dispersion term, so can put a state that dispersion binds, as it does a large adsorbed molecule, far too high.", "search": "Paths were searched with the potential PET-MAD (PET-MAD-S 1.6, learned from r²SCAN without spin), with D3(BJ) added. From 2 choices of reacting atoms it relaxed 160 poses with the bonds half made, tried to climb from 11 of them to saddles, and drove the bonds from 16 other starts, and found 13 paths, repeats included. 8 of the lowest paths were then tried in DFT. Each saddle has a negative curvature in DFT, and was followed down on both sides. A lower path, or another reaction altogether, may exist. Any barrier between the gas and the path's start wasn't searched for in DFT. Beside those counts, a second search from 28 new starts, with another learned potential, offered DFT two further paths. The lowest product was also sought by a second search, from new starts. Adsorbed forms were then sought again, by 234 relaxations on PET-MAD, this time also keeping those in which a proton passes to a base. DFT relaxed none of the new forms. ", "clusters": "A value “on a cluster” is the slab's in ωB97M-V, plus the named method's less ωB97M-V's on H14F2O7Si4, which is cut from each structure around the reacting atoms, with H on its 8 cut bonds. A gas is its own cluster. Those runs are the DFT code's, all-electron and scalar-relativistic, with the functionals in x2c-TZVPPall with added diffuse functions, and with no counterpoise correction. CCSD(T) is on restricted Hartree–Fock orbitals, with a frozen core and frozen natural orbitals, in x2c-TZVPPall, and MP2 adds the step to x2c-QZVPPall with diffuse functions, without extrapolating. Whatever the cluster leaves out, such as most of a molecule's binding by dispersion, stays the hybrid's. As a test of the cut, the change from r²SCAN+rVV10 to ωB97M-V in the barrier differs by 0.05 eV between cluster and slab, or 5% of that value. The lowest product has a cluster of its own, around its reacting atoms and any other changed bonds, which is cut from the surface before the step too. No test of that cut is given.", "zero_point_terms": "They are harmonic, from the vibrations of 16 atoms at and around the reacting bonds, with all the others held.", "warnings": "The optimiser's points go through the program's interface for dynamics, which can warn of a trajectory's energy whenever the search jumps to an unrelated structure. A real change of electronic state at a given structure shows against its single point, and is then listed as a doubt."}, "known_errors": ["Where 17 saddles from the same search were set against experiments, mostly for small molecules on silicon and metals, r²SCAN+rVV10's energy from the gas was off by 0.38 eV on average (70% of their mean size), and too low in 16. Against seven measured activation energies of eliminations from silanes, halodisilanes and germanes in the gas, r²SCAN+rVV10 with zero-point terms was off by 0.18 eV on average (8%), and missed our mark on the changes between like reactions (0.28 eV off, or about 100% of their mean size). On those molecules ωB97M-V (7%) and CCSD(T) (5%) met our marks. The highest step of one atom's removal didn't predict the measured activation energies of eight whole etches of Si and SiO₂, and missed our mark. Three of those, all by halogens or their atoms, had a stage for which no path to a stable product was found, and the other five were off by 0.8 eV on average (about 80%).", "In a random 44 steps with a whole barrier, a harder search from another seed moved that by a mean 0.04 eV (3%), and lowered no highest saddle by over 0.05 eV, but in two it found only a barrier 0.3 or 0.5 eV (5 or 48%) higher. Of eight with a partial or stray path, it lowered one by 1.05 eV (75% of those barriers' mean). Of 11 with no barrier, it gave a saddle in one. ", "Energies are electronic ones, extrapolated to no smearing, with no zero-point, thermal or entropy terms and no spin–orbit coupling. They hold for this slab and coverage, and the slab's size wasn't varied for this case.", "A lower adsorbed form may still lie nearby. "], "reacting_bonds": {"mechanism_searched": "The reacting Si atom gains F, and the O atom from which it parts gains H. The proton goes by way of H₂O, which takes it and gives up one of its own.", "site_and_mechanism": "by a relay", "bonds_to_form": ["Si85–F147", "O149–H148", "O77–H150"], "bonds_to_break": ["F147–H148", "O149–H150", "Si85–O77"]}, "outcome": "Three saddles were found on the path. On the way other bonds change, and later change back (in intermediate 2, O123–H143 and O136–H150 formed, and O136–H143 parted). A proton is held on the way by the surface's own O, so the surface helps this path as a base or a relay would. The relay gives its proton to a neighbouring silanol, which delivers it at saddle 3, without the relay. Over saddle 2 the five-coordinate Si pseudorotates, which puts the leaving O on its axis, while the relay moves to another silanol. ", "values": [{"quantity": "barrier", "definition": "The energy of saddle 3 less that of the path's start. It's the path's largest rise from a minimum to a later saddle. Each method takes its own largest such value, among the sound states that it calculated, so in HSE06-D3(BJ) and RPBE it's from the path's start to saddle 2.", "eV": {"r²SCAN+rVV10": 1.15, "CCSD(T) on a cluster": 1.35, "HSE06-D3(BJ)": 1.23, "rev-vdW-DF2": 1.1, "RPBE": 1.34, "ωB97M-V": 1.26}, "agreement": "The slab's 4 methods with dispersion span 0.16 eV, or 14% of r²SCAN+rVV10's value.", "zero_point_term_to_add_eV": {"r²SCAN+rVV10": -0.03}}, {"quantity": "saddle's energy from the gas", "definition": "The energy of saddle 3 less that of the reactants apart. It's negative where the saddle lies below the gas's level. Each method takes its own largest such value, among the sound states that it calculated, so in HSE06-D3(BJ) and RPBE it's from the reactants apart to saddle 2.", "eV": {"r²SCAN+rVV10": 0.06, "CCSD(T) on a cluster": 0.45, "HSE06-D3(BJ)": 0.28, "rev-vdW-DF2": 0.16, "RPBE": 0.9, "ωB97M-V": 0.32}, "agreement": "The slab's 4 methods with dispersion agree on the sign, and span 0.26 eV. RPBE, without dispersion, has the same sign as r²SCAN+rVV10.", "zero_point_term_to_add_eV": {"r²SCAN+rVV10": 0.16}}, {"quantity": "reverse barrier", "definition": "The energy of saddle 3 less that of the path's end. It's the largest such rise on the way back from the path's end. Each method takes its own largest such value, among the sound states that it calculated, so in RPBE it's from the path's end to saddle 2.", "eV": {"r²SCAN+rVV10": 0.94, "CCSD(T) on a cluster": 1.11, "HSE06-D3(BJ)": 0.94, "rev-vdW-DF2": 0.86, "RPBE": 0.98, "ωB97M-V": 1.04}, "agreement": "The slab's 4 methods with dispersion span 0.18 eV, or 19% of r²SCAN+rVV10's value.", "zero_point_term_to_add_eV": {"r²SCAN+rVV10": -0.04}}, {"quantity": "largest rise", "definition": "Each method's own largest rise from one state to a later one, between the reactants and the products, among the states that it calculated. In r²SCAN+rVV10 it's from the path's start to saddle 3.", "eV": {"r²SCAN+rVV10": 1.15, "CCSD(T) on a cluster": 1.35, "HSE06-D3(BJ)": 1.23, "rev-vdW-DF2": 1.1, "RPBE": 1.34, "ωB97M-V": 1.26}, "agreement": "The slab's 4 methods with dispersion span 0.16 eV, or 14% of r²SCAN+rVV10's value.", "zero_point_term_to_add_eV": {"r²SCAN+rVV10": -0.03}}, {"quantity": "adsorption energy", "definition": "The energy of the path's start less that of the reactants apart. It's negative where the gas binds, before it reacts. Only places near the reacting sites were searched.", "eV": {"r²SCAN+rVV10": -1.09, "CCSD(T) on a cluster": -0.9, "HSE06-D3(BJ)": -0.95, "rev-vdW-DF2": -0.95, "RPBE": -0.43, "ωB97M-V": -0.95}, "agreement": "The slab's 4 methods with dispersion agree on the sign, and span 0.14 eV, or 13% of r²SCAN+rVV10's value. RPBE, without dispersion, has the same sign as r²SCAN+rVV10.", "zero_point_term_to_add_eV": {"r²SCAN+rVV10": 0.18}}, {"quantity": "reaction energy", "definition": "The energy of the products apart less that of the reactants apart. It's negative where the step releases energy. The surface after was relaxed from this path's end, and may not be in its lowest form.", "eV": {"r²SCAN+rVV10": -0.06, "CCSD(T) on a cluster": 0.08, "HSE06-D3(BJ)": 0.12, "rev-vdW-DF2": 0.09, "RPBE": 0.41, "ωB97M-V": 0.01}, "agreement": "The slab's 4 methods with dispersion disagree on the sign, and span 0.18 eV. RPBE, without dispersion, has the opposite sign to r²SCAN+rVV10. CCSD(T) on a cluster has the opposite sign to r²SCAN+rVV10.", "zero_point_term_to_add_eV": {"r²SCAN+rVV10": 0.1}}, {"quantity": "reaction energy to the lowest product found", "definition": "The same equation's energy, to the lowest product of a separate search over sites and conformers, which a learned potential proposed and DFT relaxed. No path to that product is given. This case's series take this value. Its route or site: by a relay. In it O77 is bonded to H150 and Si70; Si85 is bonded to F146, F147, O78 and O138; F147 is bonded to Si85; H150 is bonded to O77.", "eV": {"r²SCAN+rVV10": -0.4, "CCSD(T) on a cluster": -0.29, "HSE06-D3(BJ)": -0.22, "rev-vdW-DF2": -0.26, "RPBE": -0.04, "ωB97M-V": -0.33}, "agreement": "The slab's 4 methods with dispersion agree on the sign, and span 0.18 eV, or 45% of r²SCAN+rVV10's value. RPBE, without dispersion, has the same sign as r²SCAN+rVV10."}, {"quantity": "reaction energy before anything leaves", "definition": "The energy of the path's end less that of the reactants apart.", "eV": {"r²SCAN+rVV10": -0.88, "CCSD(T) on a cluster": -0.66, "HSE06-D3(BJ)": -0.67, "rev-vdW-DF2": -0.7, "RPBE": -0.08, "ωB97M-V": -0.73}, "agreement": "The slab's 4 methods with dispersion agree on the sign, and span 0.21 eV, or 24% of r²SCAN+rVV10's value. RPBE, without dispersion, has the same sign as r²SCAN+rVV10.", "zero_point_term_to_add_eV": {"r²SCAN+rVV10": 0.2}}, {"quantity": "desorption energy of what leaves", "definition": "The energy of the products apart less that of the path's end. It includes the surface's relaxation afterwards, and no barrier to it was searched for. In r²SCAN+rVV10 its surface after the step lies 0.34 eV above the lowest product found, so a better way to the gas may need up to that much less.", "eV": {"r²SCAN+rVV10": 0.82, "CCSD(T) on a cluster": 0.74, "HSE06-D3(BJ)": 0.79, "rev-vdW-DF2": 0.79, "RPBE": 0.49, "ωB97M-V": 0.74}, "agreement": "The slab's 4 methods with dispersion agree on the sign, and span 0.08 eV, or 10% of r²SCAN+rVV10's value. RPBE, without dispersion, has the same sign as r²SCAN+rVV10.", "zero_point_term_to_add_eV": {"r²SCAN+rVV10": -0.1}}], "rate_constants": {"about": "log₁₀ of rates in s⁻¹ over one saddle at one site, by harmonic transition-state theory. Each takes its method's energies, and r²SCAN+rVV10's quantum vibrations of the atoms that the zero-point terms cover, with those under 50 cm⁻¹ raised to that. The spread is that of the methods with dispersion. It isn't the whole error, since tunnelling, other paths, anharmonic motion and the other atoms' entropy are left out. None is given where a barrier is too low for the theory, or from a molecule that the method binds by under 3kT. They haven't been checked against measurements, and aren't rates of growth or etching.", "tables": [{"of": "From the path's start over saddle 3. The molecule can desorb instead, so this doesn't rank gases by how readily they react. In RPBE another of the path's rises is larger, so there the step can be slower than this.", "rates": [{"celsius": 25, "log10_per_second": {"r²SCAN+rVV10": -7.2, "CCSD(T) on a cluster": -10.6, "HSE06-D3(BJ)": -8.5, "rev-vdW-DF2": -6.5, "RPBE": -9.4, "ωB97M-V": -9.2}, "spread_in_decades": 4.1}, {"celsius": 250, "log10_per_second": {"r²SCAN+rVV10": 0.8, "CCSD(T) on a cluster": -1.2, "HSE06-D3(BJ)": 0.1, "rev-vdW-DF2": 1.2, "RPBE": -0.5, "ωB97M-V": -0.4}, "spread_in_decades": 2.4}, {"celsius": 600, "log10_per_second": {"r²SCAN+rVV10": 5.0, "CCSD(T) on a cluster": 3.8, "HSE06-D3(BJ)": 4.6, "rev-vdW-DF2": 5.2, "RPBE": 4.2, "ωB97M-V": 4.3}, "spread_in_decades": 1.4}]}, {"of": "Backwards from the path's end over saddle 3. The molecule can desorb instead, so this doesn't rank gases by how readily they react. In RPBE another of the path's rises is larger, so there the step can be slower than this.", "rates": [{"celsius": 25, "log10_per_second": {"r²SCAN+rVV10": -3.1, "CCSD(T) on a cluster": -5.9, "HSE06-D3(BJ)": -3.1, "rev-vdW-DF2": -1.8, "RPBE": -2.9, "ωB97M-V": -4.9}, "spread_in_decades": 4.1}, {"celsius": 250, "log10_per_second": {"r²SCAN+rVV10": 3.2, "CCSD(T) on a cluster": 1.7, "HSE06-D3(BJ)": 3.3, "rev-vdW-DF2": 4.0, "RPBE": 3.4, "ωB97M-V": 2.2}, "spread_in_decades": 2.3}, {"celsius": 600, "log10_per_second": {"r²SCAN+rVV10": 6.6, "CCSD(T) on a cluster": 5.6, "HSE06-D3(BJ)": 6.6, "rev-vdW-DF2": 7.0, "RPBE": 6.7, "ωB97M-V": 6.0}, "spread_in_decades": 1.4}]}]}, "notes": ["Where two minima follow each other on the path, the saddle between them wasn't located. They can differ in conformation or in bonding.", "No saddle was located between intermediate 1 and intermediate 2. But a chain of 22 DFT points joins them, in steps of at most 0.45 Å for an atom and 0.15 Å for a bond, and in r²SCAN+rVV10 its top lies at -0.62 eV, against +0.06 eV for saddle 3."], "states": {"about": "All of these are r²SCAN+rVV10's, unless a key names another method. An atom's number is its place in the cell, and a bonded neighbour is any atom within about 1.3 times the sum of the covalent radii, which at a saddle can be a mere contact. Energies count from the surface before the step, with any arriving gas far away. An imaginary wavenumber is from DFT's curvature along a direction that the optimiser's model gave, so its size is a lower limit. Stiff vibrations are the harmonic ones above 1300 cm⁻¹, of the atoms around the reacting bonds alone. A slab's gap and edges are those of the whole thin slab at its k-points, surface states and underside included, so they aren't the material's own. Where a molecule has no bound empty level, its LUMO is a state of its box. The dipole is the whole cell's, and is positive where its positive end is on top.", "in_order": [{"state": "the surface before the step", "is": "a minimum", "lengths_Å": {"Si85–O77": 1.61}, "stiff_vibrations_per_cm": [3359, 3549, 3592], "bonded_neighbours_Å": {"O77": "Si85 1.61, Si70 1.62", "Si85": "F146 1.59, O138 1.61, O78 1.61, O77 1.61"}, "bader_charges_e": {"O77": -1.68, "Si85": 3.36}, "gap_eV": {"r²SCAN+rVV10": 6.28, "HSE06-D3(BJ)": 7.47}, "band_edges_from_the_vacuum_eV": {"r²SCAN+rVV10": {"highest_filled": -8.2, "lowest_empty": -1.92}, "HSE06-D3(BJ)": {"highest_filled": -9.13, "lowest_empty": -1.66}}, "dipole_e_Å": -0.08, "angles_deg": {"Si85–O77–Si70": 142}}, {"state": "the first arriving gas", "is": "a molecule of HF", "lengths_Å": {"F147–H148": 0.92}, "stiff_vibrations_per_cm": [4095], "bonded_neighbours_Å": {"F147": "H148 0.92", "H148": "F147 0.92"}, "bader_charges_e": {"F147": -0.72, "H148": 0.72}, "homo_lumo_gap_eV": {"r²SCAN+rVV10": 9.73, "HSE06-D3(BJ)": 10.74}}, {"state": "the second arriving gas", "is": "a molecule of H₂O", "lengths_Å": {"O149–H150": 0.96}, "stiff_vibrations_per_cm": [1643, 3811, 3912], "bonded_neighbours_Å": {"O149": "H150 0.96, H151 0.96", "H150": "O149 0.96"}, "bader_charges_e": {"O149": -1.14, "H150": 0.57}, "homo_lumo_gap_eV": {"r²SCAN+rVV10": 7.22, "HSE06-D3(BJ)": 7.97}}, {"state": "the path's start", "is": "a minimum", "energy_eV": -1.09, "lengths_Å": {"Si85–F147": 3.26, "O149–H148": 1.5, "O77–H150": 4.25, "F147–H148": 0.98, "O149–H150": 0.98, "Si85–O77": 1.61}, "stiff_vibrations_per_cm": [1653, 2948, 3339, 3481, 3488, 3565, 3846], "bonded_neighbours_Å": {"O77": "Si85 1.61, Si70 1.62", "Si85": "F146 1.59, O138 1.61, O78 1.61, O77 1.61", "F147": "H148 0.98", "H148": "F147 0.98", "O149": "H151 0.96, H150 0.98", "H150": "O149 0.98"}, "bader_charges_e": {"O77": -1.68, "Si85": 3.36, "F147": -0.8, "H148": 0.73, "O149": -1.18, "H150": 0.64, "sum over the atoms from the gas": -0.02}, "gap_eV": {"r²SCAN+rVV10": 6.4, "HSE06-D3(BJ)": 7.59}, "dipole_e_Å": 0.06}, {"state": "saddle 1", "is": "a saddle", "energy_eV": -0.81, "lengths_Å": {"Si85–F147": 2.01, "O149–H148": 1.19, "O77–H150": 3.96, "F147–H148": 1.14, "O149–H150": 1.0, "Si85–O77": 1.64}, "angles_deg": {"H148–F147–Si85": 129, "O77–Si85–F147": 90, "F147–H148–O149": 175, "H150–O149–H148": 102, "O149–H150–O77": 97, "Si85–O77–H150": 79}, "imaginary_wavenumber_per_cm": 126, "bonded_neighbours_Å": {"O77": "Si70 1.61, Si85 1.64", "Si85": "F146 1.62, F147 2.01, O77 1.64, O138 1.64, O78 1.66", "F147": "H148 1.14, Si85 2.01", "H148": "F147 1.14, O149 1.19", "O149": "H151 0.97, H150 1.00, H148 1.19", "H150": "O149 1.00"}, "bader_charges_e": {"O77": -1.68, "Si85": 3.37, "F147": -0.81, "H148": 0.7, "O149": -1.2, "H150": 0.66}, "gap_eV": {"r²SCAN+rVV10": 6.44, "HSE06-D3(BJ)": 7.6}, "dipole_e_Å": 0.17}, {"state": "intermediate 1", "is": "a minimum", "energy_eV": -0.84, "lengths_Å": {"Si85–F147": 1.81, "O149–H148": 1.06, "O77–H150": 3.9, "F147–H148": 1.33, "O149–H150": 1.02, "Si85–O77": 1.65}}, {"state": "intermediate 2", "is": "a minimum", "energy_eV": -0.71, "lengths_Å": {"Si85–F147": 1.73, "O149–H148": 0.99, "O77–H150": 3.89, "F147–H148": 1.62, "O149–H150": 1.44, "Si85–O77": 1.67}, "other_bonds_since_the_reactants": "O123–H143 and O136–H150 formed, and O136–H143 parted"}, {"state": "saddle 2", "is": "a saddle", "energy_eV": 0.0, "lengths_Å": {"Si85–F147": 1.64, "O149–H148": 0.97, "O77–H150": 2.89, "F147–H148": 2.03, "O149–H150": 3.03, "Si85–O77": 1.75}, "angles_deg": {"H148–F147–Si85": 106, "O77–Si85–F147": 89, "F147–H148–O149": 134, "H150–O149–H148": 110, "O149–H150–O77": 84, "Si85–O77–H150": 87}, "imaginary_wavenumber_per_cm": 40, "stiff_vibrations_per_cm": [1631, 1679, 2465, 2985, 3635, 3715, 3825, 3865], "bonded_neighbours_Å": {"O77": "Si70 1.59, Si85 1.75", "Si85": "O78 1.64, O138 1.74, O77 1.75, F147 1.64, F146 1.66", "F147": "Si85 1.64", "H148": "O149 0.97", "O149": "H151 0.96, H148 0.97", "H150": "O136 0.97"}, "bader_charges_e": {"O77": -1.66, "Si85": 3.38, "F147": -0.88, "H148": 0.61, "O149": -1.18, "H150": 0.65}, "gap_eV": {"r²SCAN+rVV10": 5.67, "HSE06-D3(BJ)": 6.89}, "dipole_e_Å": 0.24, "other_bonds_since_the_reactants": "O123–H143 and O136–H150 formed, and O136–H143 parted"}, {"state": "intermediate 3", "is": "a minimum", "energy_eV": -0.13, "lengths_Å": {"Si85–F147": 1.64, "O149–H148": 0.97, "O77–H150": 2.81, "F147–H148": 2.77, "O149–H150": 4.99, "Si85–O77": 1.77}, "other_bonds_since_the_reactants": "O123–H143 and O136–H150 formed, and O136–H143 parted"}, {"state": "saddle 3", "is": "a saddle", "energy_eV": 0.06, "lengths_Å": {"Si85–F147": 1.63, "O149–H148": 0.97, "O77–H150": 1.57, "F147–H148": 2.68, "O149–H150": 5.04, "Si85–O77": 1.85}, "angles_deg": {"H148–F147–Si85": 113, "O77–Si85–F147": 87, "F147–H148–O149": 99, "H150–O149–H148": 88, "O149–H150–O77": 73, "Si85–O77–H150": 112}, "imaginary_wavenumber_per_cm": 85, "stiff_vibrations_per_cm": [1640, 1692, 2119, 2327, 3512, 3553, 3602, 3888], "bonded_neighbours_Å": {"O77": "Si70 1.62, Si85 1.85", "Si85": "O78 1.62, O138 1.72, O77 1.85, F147 1.63, F146 1.64", "F147": "Si85 1.63", "H148": "O149 0.97", "O149": "H151 0.96, H148 0.97", "H150": "O136 1.06"}, "bader_charges_e": {"O77": -1.61, "Si85": 3.38, "F147": -0.88, "H148": 0.63, "O149": -1.21, "H150": 0.67}, "gap_eV": {"r²SCAN+rVV10": 5.64, "HSE06-D3(BJ)": 6.86}, "dipole_e_Å": 0.16, "other_bonds_since_the_reactants": "O136–H150 formed"}, {"state": "the path's end", "is": "a minimum", "energy_eV": -0.88, "lengths_Å": {"Si85–F147": 1.58, "O149–H148": 0.98, "O77–H150": 0.97, "F147–H148": 2.78, "O149–H150": 5.64, "Si85–O77": 2.72}, "stiff_vibrations_per_cm": [1646, 3055, 3422, 3524, 3583, 3724, 3881], "bonded_neighbours_Å": {"O77": "H150 0.97, Si70 1.63", "Si85": "F147 1.58, F146 1.59, O78 1.59, O138 1.62", "F147": "Si85 1.58", "H148": "O149 0.98", "O149": "H151 0.96, H148 0.98", "H150": "O77 0.97"}, "bader_charges_e": {"O77": -1.45, "Si85": 3.37, "F147": -0.87, "H148": 0.65, "O149": -1.22, "H150": 0.62}, "gap_eV": {"r²SCAN+rVV10": 6.4, "HSE06-D3(BJ)": 7.58}, "dipole_e_Å": 0.24}, {"state": "the surface after the step", "is": "a minimum", "lengths_Å": {"Si85–F147": 1.57, "O77–H150": 0.97, "Si85–O77": 2.59}, "stiff_vibrations_per_cm": [3513, 3585, 3701, 3843], "bonded_neighbours_Å": {"O77": "H150 0.97, Si70 1.64", "Si85": "F147 1.57, F146 1.58, O78 1.59, O138 1.64", "F147": "Si85 1.57", "H150": "O77 0.97"}, "bader_charges_e": {"O77": -1.45, "Si85": 3.38, "F147": -0.87, "H150": 0.62}, "gap_eV": {"r²SCAN+rVV10": 6.29, "HSE06-D3(BJ)": 7.46}, "band_edges_from_the_vacuum_eV": {"r²SCAN+rVV10": {"highest_filled": -7.93, "lowest_empty": -1.64}, "HSE06-D3(BJ)": {"highest_filled": -8.86, "lowest_empty": -1.4}}, "dipole_e_Å": 0.17}, {"state": "the leaving gas", "is": "a molecule of H₂O", "lengths_Å": {"O149–H148": 0.96}, "stiff_vibrations_per_cm": [1641, 3812, 3913], "bonded_neighbours_Å": {"H148": "O149 0.96", "O149": "H151 0.96, H148 0.96"}, "bader_charges_e": {"H148": 0.57, "O149": -1.14}, "homo_lumo_gap_eV": {"r²SCAN+rVV10": 7.22, "HSE06-D3(BJ)": 7.97}}]}, "structures": {"about": "Positions in Å of the reacting groups and the atoms that hold them, with the vacuum along +z. The minima and saddles are r²SCAN+rVV10's. The slab is periodic in its plane, so two bonded atoms may be printed a cell apart.", "the path's start": "Si70 -5.94 8.99 12.52; O77 -4.90 10.09 13.11; O78 -2.66 11.30 13.74; Si85 -3.85 10.37 14.30; O136 -8.11 10.75 15.09; O138 -3.07 9.12 14.95; F146 -4.63 11.21 15.40; F147 -5.41 8.49 16.47; H148 -5.89 9.24 16.88; O149 -6.70 10.38 17.41; H150 -7.22 10.65 16.62; H151 -7.35 10.05 18.04", "saddle 1": "Si70 -5.94 8.99 12.55; O77 -4.93 10.04 13.24; O78 -2.74 11.23 13.75; Si85 -3.88 10.27 14.47; O136 -8.26 10.73 15.02; O138 -2.78 9.14 14.93; F146 -4.45 11.40 15.49; F147 -5.03 9.14 15.66; H148 -5.91 9.45 16.32; O149 -6.89 9.72 16.95; H150 -7.40 10.30 16.32; H151 -7.43 8.92 16.98", "saddle 2": "Si70 -5.90 9.10 12.52; O77 -4.98 10.26 13.11; O78 -2.68 11.08 13.60; Si85 -3.83 10.27 14.44; O136 -7.99 10.63 14.95; O138 -2.74 10.23 15.80; F146 -4.93 11.16 15.30; F147 -3.84 8.63 14.42; H148 -4.90 8.05 16.05; O149 -5.54 8.48 16.63; H150 -7.03 10.64 15.11; H151 -5.63 7.88 17.38", "saddle 3": "Si70 -5.97 9.01 12.59; O77 -5.36 10.23 13.46; O78 -2.92 10.92 13.45; Si85 -3.87 10.20 14.55; O136 -7.64 10.60 14.69; O138 -2.62 10.12 15.72; F146 -4.78 11.17 15.51; F147 -3.94 8.58 14.43; H148 -3.59 7.35 16.78; O149 -3.50 8.12 17.36; H150 -6.68 10.52 14.27; H151 -3.46 7.79 18.26", "the path's end": "Si70 -6.03 9.09 12.50; O77 -5.23 10.43 12.95; O78 -2.58 11.11 13.77; Si85 -3.34 10.28 14.90; O136 -7.95 10.65 14.88; O138 -2.33 10.04 16.14; F146 -4.59 11.08 15.45; F147 -3.76 8.83 14.43; H148 -3.51 7.24 16.71; O149 -3.26 7.94 17.35; H150 -5.81 11.06 13.40; H151 -2.99 7.49 18.15"}, "run_times": ["r²SCAN+rVV10 relaxation, with the learned potential PET-MAD choosing the steps, 15 runs (146 to 151 atoms): 38 to 112 s each on 16 vCPUs (AMD EPYC, AMD EPYC 9755, Intel Xeon).", "r²SCAN+rVV10 single point, with a search for lower electronic states, 26 runs (146 to 151 atoms): 55 to 136 s each on 16 vCPUs (AMD EPYC, AMD EPYC 9755, Intel Xeon).", "search for the lowest product with the learned potential PET-MAD and D3(BJ), 2 runs (148 to 151 atoms): 505 to 767 s each on 16 vCPUs (AMD EPYC).", "search for the step's paths with the learned potential PET-MAD and D3(BJ) (151 atoms): 3,686 s on 16 vCPUs (Intel Xeon).", "starts for a second search with the learned potential PET-MAD and D3(BJ) (151 atoms): 268 s on 8 vCPUs (Intel Xeon).", "searches for saddles and their ends with a learned potential, and not DFT (151 atoms): 175 s on one shared H100.", "single points on a second search's paths with the learned potential PET-MAD and D3(BJ) (151 atoms): 223 s on 4 vCPUs (AMD EPYC).", "r²SCAN+rVV10 relaxation of a molecule in the DFT code, with the learned potential PET-MAD choosing the steps, 4 runs (2 to 3 atoms): 11 to 23 s each on 8 vCPUs (AMD EPYC, AMD EPYC 9755).", "r²SCAN+rVV10 single point of a molecule in the DFT code, with a search for lower electronic states, 4 runs (2 to 3 atoms): 12 to 44 s each on 8 vCPUs (AMD EPYC, AMD EPYC 9755).", "r²SCAN+rVV10 search for saddles and their ends in the DFT code, with the learned potential PET-MAD choosing the steps (151 atoms): 1,051 s on 16 vCPUs (AMD EPYC).", "first guesses at the step's saddles with the learned potential PET-MAD and D3(BJ) (148 atoms): 573 s on 16 vCPUs (AMD EPYC).", "relaxations with a learned potential, and not DFT (148 atoms): 50 s on one shared H100.", "checks of the proposed structures with the learned potential PET-MAD and D3(BJ) (148 atoms): 17 s on 8 vCPUs (AMD EPYC).", "rev-vdW-DF2 single point, with a search for lower electronic states, 2 runs (146 to 148 atoms): 42 to 61 s each on 16 vCPUs (AMD EPYC).", "RPBE single point, with a search for lower electronic states, 2 runs (146 to 148 atoms): 24 to 30 s each on 16 vCPUs (AMD EPYC).", "HSE06-D3(BJ) single point, with a search for lower electronic states, 2 runs (146 to 148 atoms): 12 to 13 s each on one H200.", "ωB97M-V single point, with a search for lower electronic states, 2 runs (146 to 148 atoms): 25 to 27 s each on one H200.", "rev-vdW-DF2 single point of a molecule in the DFT code, with a search for lower electronic states, 4 runs (2 to 3 atoms): 9 to 24 s each on 8 vCPUs (AMD EPYC, AMD EPYC 9755).", "RPBE single point of a molecule in the DFT code, with a search for lower electronic states, 4 runs (2 to 3 atoms): 6 to 9 s each on 8 vCPUs (AMD EPYC, AMD EPYC 9755).", "HSE06-D3(BJ) single point of a molecule in the DFT code, with a search for lower electronic states, 4 runs (2 to 3 atoms): 12 to 18 s each on 8 vCPUs (AMD EPYC, AMD EPYC 9755).", "ωB97M-V single point of a molecule in the DFT code, with a search for lower electronic states, 4 runs (2 to 3 atoms): 30 to 71 s each on 8 vCPUs (AMD EPYC, AMD EPYC 9755).", "rev-vdW-DF2 single points on 4 structures in the DFT code, with a search for lower electronic states (151 atoms): 184 s on 16 vCPUs (AMD EPYC).", "RPBE single points on 4 structures in the DFT code, with a search for lower electronic states (151 atoms): 137 s on 16 vCPUs (AMD EPYC).", "HSE06-D3(BJ) single points on 4 structures in the DFT code, with a search for lower electronic states (151 atoms): 49 s on one H200.", "ωB97M-V single points on 4 structures in the DFT code, with a search for lower electronic states (151 atoms): 97 s on one H100.", "r²SCAN+rVV10 force constants by finite differences in the DFT code, 12 runs (146 to 151 atoms): 357 to 1,882 s each on 16 vCPUs (AMD EPYC, AMD EPYC 9755, Intel Xeon).", "r²SCAN+rVV10 force constants by finite differences in the DFT code, 4 runs (2 to 3 atoms): 25 to 73 s each on 8 vCPUs (AMD EPYC, AMD EPYC 9755).", "search for adsorbed complexes with the learned potential PET-MAD and D3(BJ), 4 runs (151 atoms): 831 to 1,412 s each on 16 vCPUs (AMD EPYC, AMD EPYC 9755, Intel Xeon).", "r²SCAN+rVV10 search for a saddle and its ends in the DFT code, with the learned potential PET-MAD choosing the steps, 3 runs (151 atoms): 695 to 991 s each on 16 vCPUs (AMD EPYC 9755).", "r²SCAN+rVV10 chain of points between two minima in the DFT code, with the learned potential PET-MAD choosing the steps, 2 runs (151 atoms): 2,121 to 2,283 s each on 16 vCPUs (AMD EPYC 9755, Intel Xeon 6975P-C).", "rev-vdW-DF2 single points on 6 structures in the DFT code, with a search for lower electronic states (151 atoms): 499 s on 16 vCPUs (AMD EPYC 9755).", "RPBE single points on 6 structures in the DFT code, with a search for lower electronic states (151 atoms): 316 s on 16 vCPUs (AMD EPYC 9755).", "HSE06-D3(BJ) single points on 6 structures in the DFT code, with a search for lower electronic states (151 atoms): 93 s on one H100.", "ωB97M-V single points on 6 structures in the DFT code, with a search for lower electronic states (151 atoms): 154 s on one H100.", "single points of a molecule or a capped cluster in HSE06-D3(BJ), ωB97M-V, r²SCAN+rVV10, in a triple-zeta basis, in the DFT code, 12 runs (2 to 27 atoms): 3 to 58 s each on 8 vCPUs (AMD EPYC, AMD EPYC 9755).", "CCSD(T) of a molecule or a capped cluster in a triple-zeta basis, with MP2 in a quadruple-zeta one, in the DFT code, 7 runs (22 to 27 atoms): 90 to 438 s each on 32 vCPUs (AMD EPYC 9755).", "CCSD(T) of a molecule or a capped cluster in a triple-zeta basis, with MP2 in a quadruple-zeta one, in the DFT code, 3 runs (2 to 3 atoms): 4 to 9 s each on 8 vCPUs (AMD EPYC, AMD EPYC 9755).", "CCSD(T) of a molecule or a capped cluster in a triple-zeta basis, with MP2 in a quadruple-zeta one, in the DFT code, 2 runs (11 to 13 atoms): 16 to 46 s each on 16 vCPUs (AMD EPYC, AMD EPYC 9755)."]}